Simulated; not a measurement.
{"formula": "Ba2ThMoO6", "space_group": "I4/m", "property": "magnetic ground state among collinear orders", "method": {"name": "r²SCAN+U (U = 2.7 eV on Mo)", "program": "dft", "known_error": "On oxides and halides with a U in our tests, it told rightly whether a magnet has a net moment or is an antiferromagnet in 158 of 184, missed measured ordered moments by 0.3 μB on average, and gave an order to 10 of 11 that really have none. Its competing phases and elements may have used any of our builds. Put on one zero, their energies agreed within 0.13 meV per atom in nine of ten, but about one magnetic run in fifty ended in another state."}, "notes": ["The moments are spins alone, and a site's is that within a sphere whose radius is about 0.4 of its atom's shortest bond. That holds only a third to three quarters of a 4d or 5d ion's spin.", "The values with spin–orbit coupling rest on a further run, with no atom moved and the spins started along c. All the others leave it out.", "The gap in r²SCAN+U may be too narrow, but a U on Mo or W can also open a gap in a crystal that is really a metal."], "caution": "Some of these results are doubtful; see the notes after them.", "values": {"magnetic_order": "antiferromagnetic", "kind_of_order_is_decided_in_this_method": true, "net_moment_μB_per_formula_unit": 0.0, "site_moments_μB": {"Mo": [1.11, -1.11]}, "with_spin_orbit": {"sizes_of_spin_moments_μB": {"Mo": 1.1}}, "without_it_on_the_same_k_points": {"sizes_of_spin_moments_μB": {"Mo": 1.1}}, "list_of_orders": [{"order": "the ground state's order (spins opposed in none of the Mo–Mo pairs at 6.02 Å and all at 6.12 Å)", "energy_meV_per_magnetic_atom": -19.0}, {"order": "spins opposed in half of the Mo–Mo pairs at 6.02 Å and half at 6.12 Å", "energy_meV_per_magnetic_atom": -9.9}, {"order": "spins opposed in all of the Mo–Mo pairs at 6.02 Å and half at 6.12 Å", "energy_meV_per_magnetic_atom": -9.5}, {"order": "parallel spins", "energy_meV_per_magnetic_atom": 0}]}, "structure": {"cell": {"a": 6.025, "c": 8.782}, "sites": [["Ba", "4d", 0, 0.5, 0.25], ["Th", "2a", 0, 0, 0], ["Mo", "2b", 0, 0, 0.5], ["O", "4e", 0, 0, 0.2587], ["O", "8h", 0.2223, 0.3111, 0]], "relaxed_in": "r²SCAN+U (U = 2.7 eV on Mo)", "starting_structure": "a calculated one from the Alexandria database"}, "ground_state": {"method": "r²SCAN+U", "program": "dft", "energy_above_hull_meV_per_atom": 51}, "notes_on_the_results": {"notes": ["By their coarse meshes of k-points, the list's energies can be several meV off.", "The crystal's relaxation began in space group P-1 with 10 atoms in the primitive cell, and ended within 0.03 Å of the higher symmetry of space group I4/m.", "Spins are parallel out to 6.02 Å, and opposed in all of the Mo–Mo pairs at 6.12 Å and in none at 8.52 Å. The spins form alternating (001) layers, 4.4 Å apart. With its spins parallel, the net moment is 2.00 μB per formula unit, which counts the spin outside the spheres too.", "This is the lowest state found from five collinear starts. The list's distances and energies, per Mo, are from rougher runs with fewer k-points, on the structure relaxed from parallel spins. With the two compared states relaxed and with the full k-points, this state lies 19.2 meV per Mo below parallel spins. The list leaves out the state without moments, which lies at +1310.", "The electrons with a U may settle in several states, and this is the lowest that a search found in this cell."]}}